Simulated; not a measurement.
{"material": "amorphous SiO₂/largely crystalline HfO₂ with an oxide layer of 75% La and 25% Al", "family": "dipole layers between amorphous silica and largely crystalline hafnia", "design": {"dopant": "La", "codopant": "Al", "share": 25}, "added_cations_1e14_per_cm2": {"Al": 1.81, "La": 5.44}, "method": "Learned potentials made this structure. NEP89 quenched the two films, and PET-MAD relaxed them, and then, with every mass set to 25 u, melted the middle of the stack at 5000 K, held it at 3200 K for 4.5 ps, cooled it to 1400 K in 9 ps and then to 100 K, and relaxed it. r²SCAN at 500 eV (PAW, Γ point, dipole correction) then relaxed it for up to 12 steps, towards 0.12 eV/Å. Atoms tagged 0 stayed where the potentials put them, and those tagged 2 moved as one body. The undoped stacks' and crystalline oxides' values were calculated beforehand in the DFT code, with the same PAW files. A threshold shift is the vacuum step of a blank, which is the same stack with a layer of HfO₂, less this stack's.", "check_against_measurements": "This method missed its check: for six elements, differences between mean shifts were 0.32 V off, where 0.25 was allowed and predicting no change gives 0.44. That supports a large change's direction, and not its size. The other quantities are unchecked. Measured with Al alone, in other stacks: +40 mV for each 10¹⁴/cm² (Suarez-Segovia et al., IEEE Electron Device Letters), and +0.12 V for 0.56 nm of its oxide (Zheng et al., IEEE Transactions on Electron Devices, 2022).", "limits": "There is no silicon channel, gate metal or fixed charge, and the layer was put at the interface by hand. The potentials have no explicit long-range electrostatics. PET-MAD's energies favour large dipoles more than r²SCAN's do, so it probably exaggerates differences between layers. The slab's free faces can set its gap. The melt's height is fixed by an assumed volume for each oxide, which the added thickness mostly repeats.", "note": "This is one small glass. Its step scatters from glass to glass by 0.6 to 1.2 V, depending on the layer, so only the mean of many is a prediction. A state's shares are as the DFT code divides it among the atoms, and another division would give other shares.", "zero_of_the_shifts": "The blank only adds HfO₂ to HfO₂, which should shift nothing, yet its vacuum step lies 0.26 ± 0.05 V from that of the stack with no layer, for an unknown cause. So the zero of these shifts is unsure by about that much, and those from the blank were mostly more negative than the measured ones.", "threshold_shift_of_all_cells_V": {"mean": -0.486, "standard_error": 0.073, "cells": 128, "mean_from_the_stack_with_no_layer": -0.221}, "r2SCAN": {"vacuum_step_hafnia_less_silica_eV": -1.091, "slab_gap_eV": 4.092, "highest_filled_state_shares": {"O": 0.94, "Si": 0.0, "Hf": 0.02, "La": 0.03, "Al": 0.01}, "lowest_empty_state_shares": {"O": 0.29, "Si": 0.01, "Hf": 0.01, "La": 0.68, "Al": 0.0}, "threshold_shift_V": 0.323, "largest_force_left_eV_per_angstrom": 0.141, "dopants": {"Al": {"effective_coordination_number": 3.97, "oxygen_bond_angstrom": 1.782, "share_of_its_oxygens_on_Si": 0.12, "share_of_its_oxygens_on_Hf": 0.5}, "La": {"effective_coordination_number": 4.58, "oxygen_bond_angstrom": 2.388, "share_of_its_oxygens_on_Si": 0.35, "share_of_its_oxygens_on_Hf": 0.5}}, "Si_O_Si_bridges": 44, "oxygens_on_one_Si": 8, "O_O_bonds": 0}, "structure_from_the_learned_potentials": {"cell_angstrom": [10.5, 10.5, 29.0], "elements": "O Si Si O O Si Si O O Si O O O O O O Si Si O O O O O Si O O O O O Si O O Si Si Si O O O O O Si O Si O O Si O Si O O O O O O Si Si Si O Si O Si O O O O O Si Si Si O O O O O Hf O O O O O Hf O Hf O Hf O O O O Hf O O O O O Hf O Hf Hf O Hf O O Hf Hf O O O O Hf O O Hf O O Hf Hf O Hf Hf O Hf Hf O O O Hf O O O O Hf O Hf O O Hf Hf O O O O O O O O O O La O La La La Al La O Al O O O O O O La", "tags": "10001001011011011111001100001111101001110010110010011001110010110010011122221221212122121122222112222121121211221221121211111121211221122211111111111111111111111111", "positions_angstrom": [[2.222, 1.608, 10.342], [0.858, 0.258, 6.446], [0.683, 7.931, 6.098], [0.767, 7.976, 7.728], [4.653, 3.432, 14.296], [5.648, 7.048, 6.353], [1.409, 3.101, 6.511], [4.594, 6.705, 12.105], [6.904, 7.275, 5.3], [2.008, 1.354, 11.935], [8.211, 10.406, 11.288], [8.52, 2.298, 7.974], [0.575, 1.496, 12.551], [3.171, 2.284, 12.676], [2.857, 6.079, 7.818], [9.751, 4.592, 16.298], [2.991, 6.389, 12.042], [3.955, 3.743, 12.89], [8.496, 7.908, 10.952], [1.858, 8.859, 10.099], [10.346, 3.455, 6.253], [1.143, 9.414, 5.564], [6.948, 6.151, 15.019], [9.302, 9.282, 10.937], [4.306, 6.373, 5.697], [8.108, 4.556, 6.752], [7.948, 8.412, 7.385], [8.141, 2.042, 5.5], [7.041, 5.843, 11.297], [7.798, 2.702, 9.392], [0.835, 3.737, 10.59], [2.498, 6.247, 10.496], [5.471, 5.638, 11.203], [8.178, 8.204, 5.764], [6.708, 0.121, 10.621], [1.36, 10.481, 7.969], [1.685, 6.778, 5.57], [2.51, 10.266, 12.232], [6.451, 9.51, 9.415], [2.141, 7.678, 12.582], [8.206, 0.493, 6.054], [6.148, 6.028, 7.501], [9.943, 4.043, 11.381], [6.993, 0.261, 7.149], [2.818, 4.969, 12.855], [1.627, 8.974, 11.708], [1.627, 2.932, 8.098], [8.802, 3.104, 6.577], [9.954, 9.521, 9.479], [5.395, 8.51, 7.082], [6.852, 3.969, 9.003], [8.816, 3.135, 10.588], [4.909, 5.898, 9.698], [9.749, 0.4, 6.568], [2.838, 5.842, 6.224], [1.943, 3.049, 9.65], [8.383, 6.372, 10.557], [5.07, 4.159, 11.781], [6.639, 9.308, 7.817], [1.596, 1.596, 5.878], [3.591, 6.038, 16.299], [2.412, 4.269, 5.938], [5.594, 0.116, 11.756], [6.806, 1.557, 9.889], [9.667, 7.594, 5.575], [8.064, 9.692, 5.059], [3.371, 5.573, 9.29], [0.899, 9.18, 8.819], [7.376, 5.182, 8.069], [8.328, 6.123, 8.963], [9.914, 3.968, 12.982], [3.258, 3.985, 9.577], [4.626, 6.519, 22.13], [4.296, 8.268, 23.94], [3.147, 10.019, 23.514], [7.104, 4.769, 23.894], [0.751, 1.292, 20.238], [9.549, 8.272, 23.938], [7.147, 10.022, 21.935], [3.535, 2.956, 18.251], [0.483, 1.269, 22.408], [0.762, 8.25, 20.142], [5.74, 4.768, 22.416], [8.548, 4.746, 19.938], [3.15, 3.018, 23.512], [1.852, 4.774, 23.89], [8.821, 6.548, 18.16], [7.153, 6.513, 21.933], [3.253, 4.83, 19.943], [7.538, 9.998, 19.902], [4.623, 3.019, 22.121], [4.622, 10.021, 22.13], [9.874, 6.522, 22.125], [1.851, 1.269, 23.88], [9.548, 4.774, 23.941], [2.284, 9.965, 19.792], [0.799, 6.431, 18.135], [8.403, 6.519, 23.518], [5.738, 1.271, 22.419], [9.546, 1.265, 23.936], [8.402, 3.02, 23.523], [6.256, 10.27, 18.388], [1.898, 3.023, 21.928], [2.102, 2.986, 19.808], [4.824, 4.708, 18.693], [7.153, 3.019, 21.936], [0.846, 2.967, 18.202], [9.874, 3.023, 22.132], [3.278, 1.247, 20.03], [9.996, 1.302, 18.54], [9.868, 10.019, 22.12], [7.107, 8.268, 23.886], [9.954, 4.685, 18.409], [1.898, 10.016, 21.927], [1.902, 6.518, 21.928], [7.422, 2.986, 19.833], [7.485, 6.495, 19.823], [4.292, 1.273, 23.94], [4.966, 8.309, 18.488], [3.15, 6.518, 23.516], [6.043, 4.658, 20.344], [4.794, 1.255, 18.566], [2.095, 6.516, 19.725], [8.593, 8.224, 20.05], [0.733, 4.744, 20.19], [1.0, 10.14, 18.204], [0.489, 4.773, 22.413], [5.982, 6.376, 18.518], [1.855, 8.271, 23.885], [6.139, 9.17, 14.442], [3.302, 8.142, 19.941], [8.401, 10.018, 23.516], [7.104, 1.273, 23.895], [10.013, 8.195, 18.475], [6.056, 8.345, 20.22], [4.294, 4.765, 23.935], [0.487, 8.272, 22.41], [5.736, 8.27, 22.416], [4.21, 7.109, 15.285], [6.005, 1.37, 20.291], [6.114, 8.351, 16.842], [8.579, 1.251, 20.071], [8.861, 9.956, 18.255], [3.737, 9.974, 18.292], [4.94, 1.301, 16.414], [8.772, 2.923, 18.208], [0.087, 8.526, 16.359], [3.519, 6.636, 17.873], [3.042, 2.643, 15.996], [7.637, 1.93, 14.916], [4.634, 0.066, 13.731], [7.253, 10.474, 16.265], [9.823, 2.164, 14.382], [5.945, 7.566, 15.268], [0.153, 6.3, 15.425], [9.687, 5.629, 11.096], [0.804, 10.192, 16.394], [0.044, 9.18, 12.006], [2.204, 5.358, 15.812], [6.108, 3.111, 18.258], [9.953, 0.882, 16.419], [4.627, 4.774, 16.589], [2.015, 0.575, 15.473], [6.747, 4.054, 15.664]]}, "structure_after_r2SCAN": {"cell_angstrom": [10.5, 10.5, 29.0], "elements": "O Si Si O O Si Si O O Si O O O O O O Si Si O O O O O Si O O O O O Si O O Si Si Si O O O O O Si O Si O O Si O Si O O O O O O Si Si Si O Si O Si O O O O O Si Si Si O O O O O Hf O O O O O Hf O Hf O Hf O O O O Hf O O O O O Hf O Hf Hf O Hf O O Hf Hf O O O O Hf O O Hf O O Hf Hf O Hf Hf O Hf Hf O O O Hf O O O O Hf O Hf O O Hf Hf O O O O O O O O O O La O La La La Al La O Al O O O O O O La", "tags": "10001001011011011111001100001111101001110010110010011001110010110010011122221221212122121122222112222121121211221221121211111121211221122211111111111111111111111111", "positions_angstrom": [[2.377, 1.59, 10.257], [0.858, 0.258, 6.446], [0.683, 7.931, 6.098], [0.767, 7.976, 7.728], [4.786, 3.295, 14.061], [5.648, 7.048, 6.353], [1.409, 3.101, 6.511], [4.671, 6.711, 12.039], [6.904, 7.275, 5.3], [2.089, 1.282, 11.824], [8.228, 10.356, 11.321], [8.52, 2.298, 7.974], [0.6, 1.359, 12.316], [3.055, 2.332, 12.645], [2.857, 6.079, 7.818], [10.412, 3.947, 15.869], [3.074, 6.391, 11.977], [3.963, 3.701, 12.764], [8.521, 7.87, 10.928], [1.869, 8.808, 10.067], [10.346, 3.455, 6.253], [1.143, 9.414, 5.564], [7.335, 5.572, 14.561], [9.321, 9.252, 10.948], [4.306, 6.373, 5.697], [8.108, 4.556, 6.752], [7.948, 8.412, 7.385], [8.141, 2.042, 5.5], [7.094, 5.779, 11.263], [7.814, 2.704, 9.408], [0.929, 3.723, 10.552], [2.543, 6.243, 10.457], [5.523, 5.624, 11.126], [8.178, 8.204, 5.764], [6.72, 0.091, 10.662], [1.36, 10.481, 7.969], [1.685, 6.778, 5.57], [2.584, 10.215, 12.12], [6.474, 9.516, 9.411], [2.232, 7.668, 12.557], [8.206, 0.493, 6.054], [6.148, 6.028, 7.501], [10.047, 4.022, 11.351], [6.993, 0.261, 7.149], [2.86, 4.981, 12.788], [1.656, 8.947, 11.67], [1.627, 2.932, 8.098], [8.802, 3.104, 6.577], [9.97, 9.537, 9.497], [5.395, 8.51, 7.082], [6.852, 3.969, 9.003], [8.874, 3.169, 10.568], [4.95, 5.94, 9.643], [9.749, 0.4, 6.568], [2.838, 5.842, 6.224], [2.038, 3.034, 9.617], [8.441, 6.334, 10.548], [5.048, 4.149, 11.64], [6.639, 9.308, 7.817], [1.596, 1.596, 5.878], [3.999, 5.56, 15.978], [2.412, 4.269, 5.938], [5.594, 0.006, 11.778], [6.858, 1.556, 9.965], [9.667, 7.594, 5.575], [8.064, 9.692, 5.059], [3.418, 5.576, 9.255], [0.899, 9.18, 8.819], [7.376, 5.182, 8.069], [8.369, 6.09, 8.953], [10.164, 3.95, 12.959], [3.334, 3.986, 9.507], [5.238, 5.894, 21.685], [4.908, 7.643, 23.496], [3.759, 9.394, 23.07], [7.716, 4.144, 23.449], [1.359, 0.664, 19.78], [10.161, 7.646, 23.493], [7.759, 9.397, 21.49], [4.14, 2.362, 17.88], [1.095, 0.644, 21.963], [1.354, 7.676, 19.72], [6.352, 4.143, 21.971], [9.141, 4.14, 19.488], [3.762, 2.393, 23.067], [2.464, 4.149, 23.446], [9.363, 5.911, 17.686], [7.765, 5.888, 21.488], [3.835, 4.25, 19.521], [8.107, 9.392, 19.426], [5.235, 2.394, 21.677], [5.234, 9.396, 21.685], [10.486, 5.897, 21.68], [2.463, 0.644, 23.436], [10.16, 4.149, 23.496], [2.869, 9.357, 19.356], [1.337, 5.834, 17.836], [9.015, 5.894, 23.073], [6.35, 0.646, 21.974], [10.158, 0.64, 23.491], [9.013, 2.395, 23.078], [6.888, 9.766, 17.854], [2.51, 2.398, 21.483], [2.683, 2.374, 19.376], [5.425, 4.045, 18.338], [7.765, 2.394, 21.492], [1.514, 2.302, 17.68], [10.486, 2.398, 21.688], [3.882, 0.626, 19.585], [10.593, 0.649, 18.114], [10.48, 9.394, 21.675], [7.719, 7.644, 23.442], [10.555, 4.107, 17.983], [2.51, 9.391, 21.483], [2.514, 5.893, 21.483], [8.041, 2.35, 19.379], [8.065, 5.879, 19.366], [4.904, 0.648, 23.496], [5.51, 7.69, 18.074], [3.762, 5.893, 23.071], [6.676, 4.01, 19.921], [5.368, 0.639, 18.094], [2.702, 5.96, 19.328], [9.178, 7.595, 19.586], [1.32, 4.049, 19.746], [1.58, 9.473, 17.737], [1.101, 4.148, 21.969], [6.472, 5.767, 18.159], [2.466, 7.646, 23.44], [6.576, 8.602, 14.098], [3.908, 7.58, 19.614], [9.013, 9.393, 23.072], [7.716, 0.648, 23.451], [10.592, 7.551, 18.038], [6.653, 7.781, 19.763], [4.906, 4.14, 23.49], [1.099, 7.647, 21.965], [6.348, 7.645, 21.971], [4.624, 6.628, 14.945], [6.604, 0.742, 19.834], [6.68, 7.708, 16.463], [9.187, 0.615, 19.645], [9.454, 9.336, 17.812], [4.325, 9.361, 17.847], [5.281, 0.768, 15.897], [9.43, 2.295, 17.806], [0.589, 7.876, 15.872], [3.948, 6.264, 17.482], [3.36, 2.157, 15.735], [8.102, 1.443, 14.704], [4.718, -0.661, 13.781], [7.885, 9.802, 15.756], [10.216, 1.964, 14.362], [6.391, 6.998, 14.876], [0.57, 5.688, 14.764], [9.757, 5.615, 11.106], [1.349, 9.512, 15.931], [0.075, 9.078, 12.01], [2.636, 4.839, 15.51], [6.704, 2.492, 17.794], [10.554, 0.25, 15.969], [5.03, 4.313, 16.323], [2.635, -0.176, 15.051], [6.942, 3.483, 15.122]]}, "run_times": ["melt and quench of 2 cells with the learned potential PET-MAD, 64 runs (164 atoms): 2,437 to 4,564 s each on 4 vCPUs (AMD EPYC, Intel Xeon).", "r²SCAN relaxation, 128 runs (164 atoms): 139 to 1,220 s each on 16 vCPUs (AMD EPYC, Intel Xeon).", "HSE06 single point, 4 runs (164 atoms): 522 to 1,167 s each on 16 vCPUs (AMD EPYC, Intel Xeon)."]}